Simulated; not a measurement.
{"formula": "V3Te", "space_group": "Pm-3n", "property": "orbital make-up of the electronic states", "method": {"name": "r²SCAN, with Löwdin's projections of the states", "program": "our DFT code", "known_error": "In our tests on 61 crystals, our DFT code and VASP agreed within 0.05 eV on a centre and 1 point on a share nine times in ten, but another choice of orbitals often changes a share by 10 to 60% of itself, and typically moves a centre by 0.1 eV, or by 0.3 for an early metal's d and 0.7 for a metal's p."}, "notes": ["Our DFT code projects the states on free atoms' orbitals, made orthogonal by Löwdin's method, and our own script averages over energy, so counts and shares are approximate.", "A shell's centre is the mean energy of the middle 80% of its filled states, over all its element's atoms, and its marks are the means around their 10% and 90% points. Its count includes its share of the bonds, so a formally empty shell has one too.", "Energies are from the Fermi level, and states are counted down to −17 eV. A shell may have gaps between its marks, so its centre is a mean and needn't be a level. Weight in a distant band can pull a mark far out, and the centre too.", "Densities of states are of both spins, and are converged to about 5%, except beside narrow peaks and in dips. Those at the Fermi level are averaged over about 0.1 eV, so beside a steep edge they take in its tail.", "The rest of the states lies in shells that aren't named, such as most elements' outer s, or in no orbital, as between the atoms. Most metals' empty p shells aren't projected on, so their neighbours' counts and shares take in part of that weight.", "These states are calculated without spin–orbit coupling, which would split Te 5p."], "values": {"filled_shells": {"V 3d": {"electrons_per_atom": 4.2, "centre_eV": -1.85, "lower_mark_eV": -4.7, "upper_mark_eV": -0.6}, "Te 5s": {"electrons_per_atom": 1.5, "centre_eV": -13.97, "lower_mark_eV": -14.4, "upper_mark_eV": -12.5}, "Te 5p": {"electrons_per_atom": 4.1, "centre_eV": -6.14, "lower_mark_eV": -7.5, "upper_mark_eV": -4.3}}, "states_at_the_fermi_level_per_eV_per_atom": 0.61, "mean_states_per_eV_per_atom_in_ranges_from_the_fermi_level": {"−1.5 to 0 eV": 0.97, "−0.3 to 0 eV": 0.54, "0 to 0.3 eV": 0.7, "0 to 1.5 eV": 1.09}, "shares_at_the_fermi_level_percent": {"V 3d": 93, "Te 5p": 2, "the rest": 5}, "states_at_the_fermi_level_per_eV_per_atom_of_its_element": {"V 3d": 0.76, "Te 5s": 0.004, "Te 5p": 0.048}}, "structure": {"cell": {"a": 4.882}, "sites": [["V", "6c", 0.25, 0, 0.5], ["Te", "2a", 0, 0, 0]], "relaxed_in": "r²SCAN", "starting_structure": "a calculated one from the Alexandria database"}, "ground_state": {"method": "r²SCAN", "program": "our DFT code", "energy_above_hull_meV_per_atom": 130, "magnetic_order": "none"}, "notes_on_the_results": {"notes": ["Within 1.5 eV of the Fermi level the density of states, per eV and atom and averaged over about 0.1 eV, is highest (2.29) at the upper end of that range. Within 1.5 eV of the Fermi level it is lowest (0.35) at −0.45 eV."]}, "run_times": {"this_property": ["Our DFT code, r²SCAN single point with density of states (8 atoms, 7×7×7 k-mesh, 14×14×14 k-mesh for the density of states): 16 s on 4 vCPUs (AMD EPYC)."]}}